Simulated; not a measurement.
{"formula": "Mg2Ru5SiP2", "space_group": "P4/mbm", "property": "orbital make-up of the electronic states", "method": {"name": "r²SCAN, with Löwdin's projections of the states", "program": "our DFT code", "known_error": "In our tests on 61 crystals, our DFT code and VASP agreed within 0.05 eV on a centre and 1 point on a share nine times in ten, but another choice of orbitals often changes a share by 10 to 60% of itself, and typically moves a centre by 0.1 eV, or by 0.3 for an early metal's d and 0.7 for a metal's p."}, "notes": ["Our DFT code projects the states on free atoms' orbitals, made orthogonal by Löwdin's method, and our own script averages over energy, so counts and shares are approximate.", "A shell's centre is the mean energy of the middle 80% of its filled states, over all its element's atoms, and its marks are the means around their 10% and 90% points. Its count includes its share of the bonds, so a formally empty shell has one too.", "Energies are from the Fermi level, and states are counted down to −12 eV, or −17 for Si 3p and P 3p. A shell may have gaps between its marks, so its centre is a mean and needn't be a level. Weight in a distant band can pull a mark far out, and the centre too.", "Densities of states are of both spins, and are converged to about 5%, except beside narrow peaks and in dips. Those at the Fermi level are averaged over about 0.1 eV, so beside a steep edge they take in its tail.", "The rest of the states lies in shells that aren't named, such as most elements' outer s, or in no orbital, as between the atoms. Most metals' empty p shells aren't projected on, so their neighbours' counts and shares take in part of that weight."], "structure": {"cell": {"a": 9.63, "c": 3.005}, "sites": [["Mg", "4g", 0.1716, 0.6716, 0], ["Ru", "2c", 0, 0.5, 0.5], ["Ru", "8j", 0.0731, 0.2008, 0.5], ["Si", "2a", 0, 0, 0], ["P", "4g", 0.3683, 0.8683, 0]], "relaxed_in": "r²SCAN", "starting_structure": "a calculated one from the Alexandria database"}, "values": {"filled_shells": {"Ru 4d": {"electrons_per_atom": 7.5, "centre_eV": -2.57, "lower_mark_eV": -5.7, "upper_mark_eV": -0.6}, "Si 3p": {"electrons_per_atom": 2.8, "centre_eV": -4.12, "lower_mark_eV": -6.8, "upper_mark_eV": -1.4}, "P 3p": {"electrons_per_atom": 3.4, "centre_eV": -5.86, "lower_mark_eV": -7.5, "upper_mark_eV": -2.7}}, "states_at_the_fermi_level_per_eV_per_atom": 0.43, "mean_states_per_eV_per_atom_in_ranges_from_the_fermi_level": {"−1.5 to 0 eV": 0.87, "−0.3 to 0 eV": 0.55, "0 to 0.3 eV": 0.26, "0 to 1.5 eV": 0.32}, "shares_at_the_fermi_level_percent": {"Ru 4d": 81, "P 3p": 4, "Si 3p": 2, "the rest": 12}, "states_at_the_fermi_level_per_eV_per_atom_of_its_element": {"Ru 4d": 0.7, "Si 3p": 0.1, "P 3p": 0.09}}, "ground_state": {"method": "r²SCAN", "program": "our DFT code", "energy_above_hull_meV_per_atom": 7, "magnetic_order": "none"}, "notes_on_the_results": {"notes": ["Within 1.5 eV of the Fermi level the density of states, per eV and atom and averaged over about 0.1 eV, is highest (1.28) at −1.20 eV. Within 1.5 eV of the Fermi level it is lowest (0.16) at +0.35 eV."]}, "run_times": {"this_property": ["Our DFT code, r²SCAN single point with density of states (20 atoms, 192 k-points, 1,078-point k-mesh for the density of states): 21 s on 16 vCPUs (AMD EPYC)."]}}